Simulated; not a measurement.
{"formula": "CdS", "space_group": "Fm-3m", "property": "Seebeck coefficient against doping and temperature", "of": {"carriers": "holes"}, "method": {"name": "Boltzmann equation at a constant relaxation time, on HSE06's bands with spin–orbit coupling, as our own script fitted them to its levels and r²SCAN's", "program": "The DFT code and BoltzTraP2 26.3.1", "known_error": "In our tests on 16 doped crystals with gaps under 1 eV in r²SCAN, it missed 66 measured coefficients by 20 μV/K in the median, and nine in ten by under 70."}, "notes": ["BoltzTraP2 interpolated the bands from 484 k-points that symmetry leaves distinct, and misses further points near the edges by about 1 meV.", "Each mass is that of one parabolic band with as many holes and the same conductivity or Seebeck coefficient. Those are of the holes alone, and count the undoped crystal's own among them.", "While one sign of carrier conducts, the coefficient depends on how the relaxation time changes with energy, and not on its length. The second set of values has scattering in proportion to the density of states, which in doped crystals missed measurements by more, nearly always falling short, and sometimes had the wrong sign.", "Doping only moves the Fermi level in the static crystal's bands, which is crude at 10²¹ per cm³. Phonon drag and polarons are left out, and whether the crystal can be so doped or so heated isn't calculated.", "The remaining notes are on the crystal's structure and ground state.", "A real form can lie above another if it is made at high pressure or temperature. DFT can also misrank two forms, as r²SCAN puts rutile above anatase, and hcp Co above bcc."], "caution": "Some of these results are doubtful; see the notes after them.", "values": {"net_doping_per_cm3": [1e+18, 1e+19, 1e+20, 1e+21], "seebeck_coefficient_microvolt_per_K": {"300 K": [743, 545, 347, 150], "600 K": [800, 602, 404, 205], "900 K": [780, 634, 436, 238]}, "seebeck_coefficient_with_scattering_by_density_of_states_microvolt_per_K": {"300 K": [736, 537, 340, 148], "600 K": [797, 599, 401, 203], "900 K": [-27, 615, 434, 236]}, "conductivity_over_relaxation_time_1e18_per_ohm_m_s": {"300 K": [0.058, 0.58, 5.7, 57], "600 K": [0.055, 0.55, 5.5, 54], "900 K": [0.055, 0.53, 5.3, 52]}, "undoped_seebeck_coefficient_microvolt_per_K": {"900 K": -184}, "undoped_seebeck_coefficient_with_scattering_by_density_of_states_microvolt_per_K": {"900 K": -659}, "undoped_conductivity_over_relaxation_time_1e18_per_ohm_m_s": {"900 K": 0.02}, "undoped_carriers_of_each_sign_per_cm3": {"900 K": 1.2e+17}, "fermi_level_below_the_valence_band_top_eV": {"300 K": [-0.17, -0.11, -0.05, 0.03], "600 K": [-0.38, -0.26, -0.14, 0.0], "900 K": [-0.6, -0.42, -0.24, -0.05]}, "conductivity_mass_in_electron_masses": {"300 K": [0.49, 0.49, 0.49, 0.5], "600 K": [0.51, 0.51, 0.51, 0.52], "900 K": [0.54, 0.54, 0.54, 0.54]}, "seebeck_mass_in_electron_masses": {"300 K": [6.9, 6.9, 6.8, 6.1], "600 K": [5.4, 5.4, 5.3, 5.0], "900 K": [4.6, 4.6, 4.6, 4.4]}, "highest_power_factor_over_relaxation_time_1e10_W_per_m_K2_s": {"300 K": 130, "600 K": 230, "900 K": 290}, "doping_at_that_power_factor_per_cm3": {"300 K": 8e+20, "600 K": 1e+21, "900 K": 1e+21}, "seebeck_coefficient_at_that_power_factor_microvolt_per_K": {"300 K": 172, "600 K": 205, "900 K": 238}, "gap_of_these_bands_eV": 1.23}, "structure": {"cell": {"a": 5.453}, "sites": [["Cd", "4a", 0, 0, 0], ["S", "4b", 0.5, 0.5, 0.5]], "relaxed_in": "r²SCAN", "starting_structure": "a calculated one from the Materials Project"}, "ground_state": {"method": "r²SCAN", "program": "dft", "energy_above_hull_meV_per_atom": 80, "magnetic_order": "none"}, "notes_on_the_results": {"notes": ["The bands are r²SCAN's, corrected by a fit to HSE06's own levels at 64 k-points. Near the edges the fit misses a point that is left out of it by about 2 meV, on average.", "The bands have a gap of 1.23 eV, against a gap of 0.74 eV in r²SCAN with spin–orbit coupling.", "Within 0.3 eV of their top, the valence bands have maxima at L (one valley) and at L (4 valleys, 0.02 eV lower). Valleys with a barrier of under 15 meV between them count as one.", "The undoped crystal's own electrons and holes change the coefficient by 10 μV/K or more up to 10¹⁸ per cm³ at 900 K, and the second set's often at heavier doping and lower temperature too. Those values hang on the gap, and on giving electrons and holes the same relaxation time.", "The undoped values hang on the gap, and the coefficient above all on the assumption that electrons and holes have the same relaxation time. At 300 and 600 K the gap is too wide for the sums to give them.", "The highest power factor is sought among the dopings of 10¹⁷ to 10²¹ per cm³ that give the coefficient the carriers' own sign, and leave the Fermi level within 0.5 eV of the gap. At 600 and 900 K it is still rising at one of those limits.", "The remaining notes are on the crystal's structure and ground state.", "The crystal lies 80 meV per atom above another structure of this formula, a measured one (COD 1011054) in space group P6_3mc.", "At its size, the gap in r²SCAN is typically 20 to 40% too narrow, by our tests, and can be under half the real one."]}, "run_times": {"this_property": ["r²SCAN+SOC single point with band energies, 6 runs (2 atoms, 432 k-points): from 4 s (bands at 16 k-points) to 14 s (bands at 254 k-points) on 4 vCPUs (AMD EPYC), summing to 44 s.", "Gaussian-process model of a hybrid's correction to the bands, 3 runs: 1 to 2 s each on 4 vCPUs (AMD EPYC), summing to 4 s.", "HSE06+SOC single point with band energies, 2 runs (2 atoms, 6×6×6 k-mesh, light settings): 21 s (bands at 20 k-points) and 22 s (bands at 28 k-points) on 16 vCPUs (AMD EPYC).", "BoltzTraP2, band interpolation and Boltzmann transport (2 atoms, 4 bands, 484 irreducible k-points): 45 s on 4 vCPUs (AMD EPYC).", "BoltzTraP2, band interpolation and search for valleys (2 atoms, 4 bands, 484 irreducible k-points): 41 s on 4 vCPUs (AMD EPYC).", "Together these used 20 vCPU-minutes."]}}